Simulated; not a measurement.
{"formula": "Cu2ZnSnSe3S", "space_group": "P1", "property": "spin–orbit splittings at the band edges", "method": {"name": "r²SCAN with spin–orbit coupling", "program": "dft", "known_error": "In our tests on 11 semiconductors with no atom heavier than tellurium, r²SCAN's split-off energies were typically 5% under the measured ones (in Carrier and Wei, arXiv:cond-mat/0403409), while its gaps are usually too narrow, and its spin splittings have had only one test against measurement (Sakano et al., arXiv:1205.3005)."}, "notes": ["The bands, and so the gap, were made self-consistent with spin–orbit coupling, with no atom moved.", "The remaining notes are on the crystal's structure and ground state.", "The ground state's two gaps alone don't show whether spin–orbit coupling has inverted the bands.", "r²SCAN puts Cu's and Ag's filled d levels too high, so such a compound's gap is typically 0.6 to 1.1 eV too narrow, and can close."], "caution": "Some of these results are doubtful; see the notes after them.", "structure": {"cell": {"a": 5.624, "b": 5.628, "c": 6.874, "alpha": 114.06, "beta": 113.92, "gamma": 90.15}, "sites": [["Cu", "1a", 0, 0, 0], ["Cu", "1a", 0.2948, 0.7635, 0.5278], ["Zn", "1a", 0.5274, 0.4821, 0.0081], ["Sn", "1a", 0.7695, 0.2396, 0.5152], ["Se", "1a", 0.1619, 0.6408, 0.775], ["Se", "1a", 0.3737, 0.3729, 0.254], ["Se", "1a", 0.9129, 0.8533, 0.2542], ["S", "1a", 0.6445, 0.1124, 0.771]], "relaxed_in": "r²SCAN", "starting_structure": "a calculated one from the Materials Project"}, "values": {"r²SCAN_gap_without_the_coupling_eV": 0.19, "r²SCAN_gap_with_the_coupling_eV": 0.17, "valence_top_at": "Γ", "conduction_bottom_at": "Γ", "valence_split_off_energy_eV": 0.092, "valence_spin_splitting_meV": 11, "valence_spin_splitting_coefficient_α_eV_Å": 0.93, "conduction_spin_splitting_meV": 9, "conduction_spin_splitting_coefficient_α_eV_Å": 0.93}, "measured": ["Measured on Cu2ZnSn(S0.25Se0.75)4 (alloy, kesterite, I-4): optical gap 1.1 eV (film, solar cell absorber, S/(S+Se) ratio by EDS, external quantum efficiency)."], "ground_state": {"method": "r²SCAN", "program": "dft", "energy_above_hull_meV_per_atom": 16, "magnetic_order": "none"}, "notes_on_the_results": {"notes": ["r²SCAN's gap with the coupling, 0.17 eV, is well under HSE06's with spin–orbit coupling, 0.86, which can make the spin splittings many times too large.", "Without the coupling, the valence edge at Γ has three levels within 96 meV. With it, the second pair of levels there lies 51 meV lower than the first, and the third 140 meV lower. That fits one threefold level which the crystal field has split, with a split-off energy of 92 meV, though the levels' orbitals weren't examined.", "Without the coupling, the conduction edge isn't a threefold level that lies clear of the other bands, so it gets no split-off energy.", "Spins at the valence edge: the band's two branches lie 11 meV apart. The edge lies 0.007 Å⁻¹ from Γ, where time reversal makes them meet, and 3.2 meV higher than the band there. Near Γ they part by 2αk, with a linear coefficient α of 0.93 eV Å roughly along [2 1 2], 0.28 roughly along [2 −1 −1], and next to nothing at right angles to both. The spins keep mostly to one axis, roughly along [2 −3 −1]. Their component along it makes up 95% of their squared length, with each direction of k weighted by its splitting squared. But the spin–orbit field that splits the branches keeps less to one axis than the spins do, since they follow it more fully along some axes than along others. The field's share, which is the largest α² over the sum of α² along α's three principal axes, is 92%, and counts as the overall share.", "Spins at the conduction edge: the band's two branches lie 8.8 meV apart. The edge lies 0.005 Å⁻¹ from Γ, where time reversal makes them meet, and 2.5 meV lower than the band there. Near Γ they part by 2αk, with a linear coefficient α of 0.93 eV Å roughly along [3 2 3], 0.52 roughly along [2 −2 −1], and next to nothing at right angles to both. The spins circle round the point at right angles to k, in Rashba's pattern. Their component along any one axis makes up at most 77% of their squared length, with each direction of k weighted by its splitting squared."]}, "run_times": {"this_property": ["r²SCAN+SOC single point with band energies (8 atoms, 100 k-points, with a search for the band edges): 2.7 min on 16 vCPUs (AMD EPYC)."]}}